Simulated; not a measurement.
{"formula": "Ce2Pd3Si3", "space_group": "Pmmn", "property": "magnetic ground state among collinear orders", "method": {"name": "r²SCAN", "program": "dft", "known_error": "On compounds of Ce, Yb and the actinides in our tests, it told rightly whether a magnet has a net moment or is an antiferromagnet in 29 of 41, and gave moments to 30 of 43 that have no magnetic order."}, "notes": ["The moments are spins alone, and a site's is that within a sphere whose radius is about 0.4 of its atom's shortest bond.", "A label such as Ce1 counts that element's sites, in the structure's order.", "r²SCAN leaves the 4f electron of trivalent Ce at the Fermi level, which can make an insulator a metal. A partly filled 4f shell has several states in r²SCAN, and a calculation can end in one that is up to 0.1 eV per atom above the lowest.", "r²SCAN can give a metal moments that are too large, or that the real one lacks, and can choose the wrong order.", "The moment on Ce is the spin alone, without the orbital moment, which opposes the spin and is usually larger."], "caution": "Some of these results are doubtful; see the notes after them.", "structure": {"origin_choice": 2, "cell": {"a": 4.236, "b": 4.188, "c": 17.288}, "sites": [["Ce", "2a", 0.25, 0.25, 0.1475], ["Ce", "2b", 0.25, 0.75, 0.6455], ["Pd", "2a", 0.25, 0.25, 0.5027], ["Pd", "2a", 0.25, 0.25, 0.7846], ["Pd", "2b", 0.25, 0.75, 0.9978], ["Si", "2a", 0.25, 0.25, 0.9254], ["Si", "2b", 0.25, 0.75, 0.2878], ["Si", "2b", 0.25, 0.75, 0.4255]], "relaxed_in": "r²SCAN", "starting_structure": "a calculated one from the Open Quantum Materials Database"}, "values": {"magnetic_order": "antiferromagnetic", "kind_of_order_is_decided_in_this_method": true, "net_moment_μB_per_formula_unit": 0.0, "site_moments_μB": {"Ce1": [0.93, -0.93], "Ce2": [0.87, -0.87]}, "list_of_orders": [{"order": "the ground state's order (spins opposed in half of the Ce1–Ce2 pairs at 4.17 Å, all of the Ce1–Ce1 pairs at 4.19 Å, half of the Ce2–Ce2 pairs at 5.84 Å and half of the Ce1–Ce1 pairs at 5.87 Å)", "energy_meV_per_magnetic_atom": -7.6}, {"order": "spins opposed in none of the Ce1–Ce2 pairs at 4.17 Å, none of the Ce1–Ce1 pairs at 4.19 Å, all of the Ce2–Ce2 pairs at 5.84 Å and all of the Ce1–Ce1 pairs at 5.87 Å", "energy_meV_per_magnetic_atom": -4.9}, {"order": "spins opposed in half of the Ce1–Ce2 pairs at 4.17 Å, none of the Ce1–Ce1 pairs at 4.19 Å, half of the Ce2–Ce2 pairs at 5.84 Å and half of the Ce1–Ce1 pairs at 5.87 Å", "energy_meV_per_magnetic_atom": -4.4}, {"order": "spins opposed in all of the Ce1–Ce2 pairs at 4.17 Å, none of the Ce1–Ce1 pairs at 4.19 Å, all of the Ce2–Ce2 pairs at 5.84 Å and all of the Ce1–Ce1 pairs at 5.87 Å", "energy_meV_per_magnetic_atom": -2.8}, {"order": "parallel spins", "energy_meV_per_magnetic_atom": 0}]}, "ground_state": {"method": "r²SCAN", "program": "dft", "energy_above_hull_meV_per_atom": 0}, "notes_on_the_results": {"notes": ["By their coarse meshes of k-points, the list's energies can be several meV off.", "Spins are opposed in half of the Ce1–Ce2 pairs at 4.16 Å and in all of the Ce1–Ce1 pairs at 4.19 Å. The spins form (112) layers 1.4 Å apart, two up and two down.", "This is the lowest state found from 15 collinear starts. The list's distances and energies, per Ce, are from rougher runs with fewer k-points, on the structure relaxed from parallel spins. With the two compared states relaxed and with the full k-points, this state lies 26 meV per Ce below parallel spins. The list leaves out further states, from −2.4 up."]}}